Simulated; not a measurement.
{"material": "amorphous SiO₂/largely crystalline HfO₂ with an oxide layer of 50% Gd and 50% Ti", "family": "dipole layers between amorphous silica and largely crystalline hafnia", "design": {"dopant": "Gd", "codopant": "Ti", "share": 50}, "added_cations_1e14_per_cm2": {"Gd": 3.63, "Ti": 3.63}, "method": "Learned potentials made this structure. NEP89 quenched the two films, and PET-MAD relaxed them, and then, with every mass set to 25 u, melted the middle of the stack at 5000 K, held it at 3200 K for 4.5 ps, cooled it to 1400 K in 9 ps and then to 100 K, and relaxed it. r²SCAN in VASP at 420 eV (PAW, Γ point, dipole correction) then relaxed it for up to 12 steps, towards 0.12 eV/Å. Atoms tagged 0 stayed where the potentials put them, and those tagged 2 moved as one body. A threshold shift is the vacuum step of a blank, which is the same stack with a layer of HfO₂, less this stack's. The learned potential is poor for open 4f shells, so it melted Y in place of Gd, and only the DFT relaxation tells the two apart. There Gd is trivalent, with its 4f electrons held in the core, so their levels are left out of the gap. Our DFT code has no PAW file of Eu, Gd or Yb with 4f in the core, so VASP calculated these cells. The undoped ones are our DFT code's.", "check_against_measurements": "This method missed its check: for six elements, differences between mean shifts were 0.32 V off, where 0.25 was allowed and predicting no change gives 0.44. That supports a large change's direction, and not its size. The other quantities are unchecked. Measured with Gd alone, in other stacks: about −0.35 V from a cap of unknown dose, though +0.11 V without the gate's silicon overlayer (Caraveo-Frescas et al., Applied Physics Letters, 2012). Measured with Ti alone, in other stacks: about +0.25 V for 1 nm of its oxide (Maeng et al., Applied Physics Letters 96, 082905, 2010).", "limits": "There is no silicon channel, gate metal or fixed charge, and the layer was put at the interface by hand. The potentials have no explicit long-range electrostatics. PET-MAD's energies favour large dipoles more than r²SCAN's do, so it probably exaggerates differences between layers. The slab's free faces can set its gap. The melt's height is fixed by an assumed volume for each oxide, which the added thickness mostly repeats.", "note": "This is one small glass. Its step scatters from glass to glass by 0.6 to 1.2 V, depending on the layer, so only the mean of many is a prediction. A state's shares are of its weight inside VASP's PAW spheres, and another division would give other shares.", "zero_of_the_shifts": "The blank only adds HfO₂ to HfO₂, which should shift nothing, yet its vacuum step lies 0.26 ± 0.05 V from that of the stack with no layer, for an unknown cause. So the zero of these shifts is unsure by about that much, and those from the blank were mostly more negative than the measured ones.", "threshold_shift_of_all_cells_V": {"mean": -0.309, "standard_error": 0.072, "cells": 126, "mean_from_the_stack_with_no_layer": -0.04}, "r2SCAN": {"vacuum_step_hafnia_less_silica_eV": -1.55, "slab_gap_eV": 2.465, "highest_filled_state_shares": {"O": 0.95, "Si": 0.01, "Hf": 0.0, "Ti": 0.0, "Gd": 0.04}, "lowest_empty_state_shares": {"O": 0.09, "Si": 0.01, "Hf": 0.03, "Ti": 0.88, "Gd": 0.0}, "threshold_shift_V": 0.26, "largest_force_left_eV_per_angstrom": 0.077, "dopants": {"Gd": {"effective_coordination_number": 4.98, "oxygen_bond_angstrom": 2.274, "share_of_its_oxygens_on_Si": 0.6, "share_of_its_oxygens_on_Hf": 0.45}, "Ti": {"effective_coordination_number": 4.19, "oxygen_bond_angstrom": 1.867, "share_of_its_oxygens_on_Si": 0.44, "share_of_its_oxygens_on_Hf": 0.38}}, "Si_O_Si_bridges": 41, "oxygens_on_one_Si": 15, "O_O_bonds": 0}, "structure_from_the_learned_potentials": {"cell_angstrom": [10.5, 10.5, 29.0], "elements": "O O O Si O Si Si Si Si O O O Si O O Si O O Si O Si O O Si O Si O Si O Si O O O O O Si O O Si O Si O O O O O O Si O O O O O O O Si O Si Si Si Si O Si O O O O O Si O O O O Hf O Hf Hf O O O O O O O O O Hf Hf O O O Hf O Hf O O O O Hf O Hf O O O Hf O Hf Hf O O O O Hf Hf Hf O Hf Hf O Hf O O O Hf Hf Hf O O O Hf O Hf O O O O O O O O Hf O O O O Ti Gd O Gd O Gd O O O Ti Gd O O O O O O O Ti O Ti", "tags": "1010011110010111110000110000100011111101010100100001000111101011010101002212212212222111212111222221221121112122122111121111221212211121211112221111111111111111111111", "positions_angstrom": [[0.435, 3.986, 9.997], [8.64, 5.703, 7.512], [1.828, 9.658, 9.096], [5.654, 4.928, 6.702], [6.681, 10.021, 8.812], [5.457, 0.514, 8.826], [6.977, 7.323, 15.227], [2.766, 6.598, 11.238], [1.557, 4.782, 9.207], [6.353, 4.644, 8.149], [8.553, 8.902, 7.394], [9.092, 7.319, 11.765], [1.719, 0.686, 8.493], [6.159, 8.475, 16.114], [8.308, 3.882, 14.184], [10.328, 6.524, 12.344], [4.282, 9.857, 8.775], [0.746, 3.459, 14.101], [2.967, 1.622, 5.924], [2.766, 3.223, 5.613], [8.082, 9.222, 8.891], [2.188, 3.916, 7.982], [7.756, 7.975, 9.868], [9.576, 3.936, 10.845], [8.873, 7.211, 5.365], [7.969, 4.474, 8.359], [9.904, 9.843, 5.353], [2.728, 4.519, 6.566], [8.024, 8.001, 14.164], [0.227, 0.651, 5.894], [0.451, 7.987, 6.734], [4.494, 1.259, 5.43], [6.482, 1.282, 12.681], [9.052, 9.887, 10.136], [8.368, 4.497, 9.911], [3.124, 8.713, 9.038], [1.353, 1.476, 9.824], [5.415, 3.555, 11.989], [8.563, 2.838, 5.971], [2.695, 5.319, 10.222], [8.208, 5.837, 5.941], [5.538, 1.468, 10.135], [2.876, 1.287, 7.518], [10.44, 6.476, 14.007], [8.455, 3.114, 7.585], [5.592, 3.574, 5.837], [9.367, 9.577, 12.581], [9.53, 8.482, 6.18], [0.432, 0.506, 7.51], [6.58, 5.996, 5.894], [1.726, 0.815, 5.232], [3.359, 7.896, 10.424], [4.114, 5.325, 6.828], [0.811, 6.047, 8.521], [7.326, 1.817, 5.556], [8.358, 8.696, 11.284], [8.478, 1.476, 16.306], [0.594, 1.86, 14.276], [8.879, 9.393, 14.128], [1.43, 6.865, 7.269], [5.356, 2.023, 11.629], [1.761, 5.754, 6.118], [6.34, 10.181, 13.144], [6.89, 9.214, 11.982], [8.563, 4.352, 5.285], [3.598, 6.209, 12.531], [5.712, 1.647, 7.669], [4.016, 1.2, 12.091], [5.797, 2.002, 6.098], [3.824, 0.837, 15.725], [2.737, 7.598, 7.899], [9.898, 2.016, 5.59], [8.214, 3.042, 21.955], [9.688, 10.041, 23.339], [9.954, 9.384, 15.361], [9.69, 3.041, 23.34], [1.851, 8.291, 22.236], [4.028, 9.981, 18.02], [0.484, 4.789, 23.707], [2.964, 6.541, 21.952], [0.999, 1.466, 15.77], [5.685, 6.543, 21.758], [8.543, 1.292, 23.768], [3.292, 4.791, 23.766], [8.212, 6.544, 21.956], [9.675, 4.624, 19.376], [2.856, 1.232, 18.532], [10.405, 0.326, 16.968], [0.483, 8.292, 23.71], [6.508, 6.524, 18.182], [5.684, 10.041, 21.759], [5.372, 10.015, 19.73], [3.861, 6.648, 18.152], [0.295, 6.439, 19.646], [0.437, 3.04, 21.752], [5.732, 1.291, 23.715], [2.966, 3.041, 21.951], [8.543, 8.293, 23.768], [4.438, 3.04, 23.342], [1.837, 3.037, 18.09], [7.101, 1.292, 22.243], [3.29, 1.292, 23.765], [8.106, 6.953, 16.376], [9.616, 1.384, 13.854], [7.103, 4.792, 22.242], [6.512, 10.181, 18.042], [5.281, 6.428, 19.687], [2.77, 8.316, 18.405], [0.435, 10.04, 21.753], [6.732, 4.786, 20.12], [0.435, 6.542, 21.753], [8.544, 4.794, 23.767], [7.548, 8.315, 18.049], [7.099, 8.293, 22.245], [1.853, 4.79, 22.236], [8.971, 9.782, 17.928], [2.866, 4.89, 17.997], [7.875, 1.197, 18.266], [1.644, 4.856, 19.999], [4.435, 10.041, 23.343], [6.858, 8.381, 19.996], [6.913, 1.273, 20.097], [9.843, 1.707, 18.544], [5.6, 3.029, 19.62], [1.852, 1.292, 22.236], [9.688, 6.542, 23.339], [7.046, 3.04, 18.144], [5.732, 4.791, 23.712], [1.684, 1.45, 20.12], [4.436, 6.54, 23.342], [5.687, 3.04, 21.758], [7.754, 2.038, 14.55], [6.108, 6.182, 14.589], [1.369, 6.509, 17.786], [3.29, 8.291, 23.764], [1.549, 8.036, 19.983], [0.483, 1.292, 23.707], [4.317, 1.256, 19.957], [3.685, 4.455, 16.201], [4.244, 8.324, 19.906], [0.467, 3.057, 19.618], [2.963, 10.042, 21.952], [8.212, 10.042, 21.955], [5.731, 8.291, 23.717], [3.59, 2.787, 14.156], [4.385, 2.738, 15.992], [8.081, 5.017, 17.969], [1.567, 1.002, 13.244], [4.741, 4.832, 13.6], [9.299, 2.47, 11.358], [0.013, 0.776, 11.321], [1.208, 6.969, 11.664], [9.888, 4.943, 12.146], [4.268, 4.586, 19.458], [9.901, 4.623, 14.406], [10.308, 7.12, 16.251], [7.526, 10.374, 14.323], [9.291, 7.157, 18.518], [1.508, 10.134, 17.895], [6.019, 2.833, 15.301], [4.94, 9.948, 13.948], [3.191, 8.501, 16.152], [4.42, 2.463, 17.83], [4.519, 9.558, 16.068], [9.852, 4.99, 16.187], [3.395, 1.07, 13.751]]}, "structure_after_r2SCAN": {"cell_angstrom": [10.5, 10.5, 29.0], "elements": "O O O Si O Si Si Si Si O O O Si O O Si O O Si O Si O O Si O Si O Si O Si O O O O O Si O O Si O Si O O O O O O Si O O O O O O O Si O Si Si Si Si O Si O O O O O Si O O O O Hf O Hf Hf O O O O O O O O O Hf Hf O O O Hf O Hf O O O O Hf O Hf O O O Hf O Hf Hf O O O O Hf Hf Hf O Hf Hf O Hf O O O Hf Hf Hf O O O Hf O Hf O O O O O O O O Hf O O O O Ti Gd O Gd O Gd O O O Ti Gd O O O O O O O Ti O Ti", "tags": "1010011110010111110000110000100011111101010100100001000111101011010101002212212212222111212111222221221121112122122111121111221212211121211112221111111111111111111111", "positions_angstrom": [[0.419, 3.956, 9.954], [8.64, 5.703, 7.512], [1.821, 9.657, 9.108], [5.654, 4.928, 6.702], [6.681, 10.021, 8.812], [5.451, 0.505, 8.809], [7.002, 7.013, 15.161], [2.771, 6.556, 11.234], [1.55, 4.771, 9.198], [6.353, 4.644, 8.149], [8.553, 8.902, 7.394], [9.071, 7.091, 11.647], [1.719, 0.686, 8.493], [6.121, 8.137, 16.004], [8.373, 3.617, 14.196], [10.32, 6.365, 12.298], [4.278, 9.842, 8.772], [0.812, 3.21, 14.017], [2.967, 1.622, 5.924], [2.766, 3.223, 5.613], [8.082, 9.222, 8.891], [2.188, 3.916, 7.982], [7.754, 7.901, 9.776], [9.563, 3.825, 10.792], [8.873, 7.211, 5.365], [7.969, 4.474, 8.359], [9.904, 9.843, 5.353], [2.728, 4.519, 6.566], [7.98, 7.72, 14.059], [0.227, 0.651, 5.894], [0.451, 7.987, 6.734], [4.494, 1.259, 5.43], [6.511, 1.071, 12.651], [9.055, 9.791, 10.132], [8.357, 4.461, 9.913], [3.117, 8.704, 9.043], [1.374, 1.483, 9.825], [5.373, 3.366, 12.071], [8.563, 2.838, 5.971], [2.701, 5.286, 10.212], [8.208, 5.837, 5.941], [5.548, 1.451, 10.116], [2.876, 1.287, 7.518], [10.444, 6.304, 13.954], [8.455, 3.114, 7.585], [5.592, 3.574, 5.837], [9.369, 9.31, 12.522], [9.53, 8.482, 6.18], [0.432, 0.506, 7.51], [6.58, 5.996, 5.894], [1.726, 0.815, 5.232], [3.317, 7.886, 10.44], [4.114, 5.325, 6.828], [0.811, 6.047, 8.521], [7.326, 1.817, 5.556], [8.364, 8.508, 11.224], [8.54, 1.148, 16.202], [0.631, 1.61, 14.199], [8.865, 9.088, 14.052], [1.43, 6.865, 7.269], [5.362, 1.854, 11.646], [1.761, 5.754, 6.118], [6.35, 9.96, 13.083], [6.89, 9.004, 11.919], [8.563, 4.352, 5.285], [3.608, 6.164, 12.528], [5.712, 1.647, 7.669], [4.064, 0.929, 12.033], [5.797, 2.002, 6.098], [3.794, 0.496, 15.684], [2.737, 7.598, 7.899], [9.898, 2.016, 5.59], [8.257, 2.639, 21.811], [9.731, 9.638, 23.195], [9.973, 9.116, 15.242], [9.732, 2.638, 23.195], [1.893, 7.888, 22.092], [4.094, 9.588, 17.901], [0.527, 4.386, 23.563], [3.006, 6.138, 21.808], [0.988, 1.19, 15.694], [5.728, 6.14, 21.614], [8.586, 0.889, 23.624], [3.334, 4.388, 23.622], [8.255, 6.141, 21.812], [9.76, 4.235, 19.224], [2.918, 0.851, 18.394], [10.464, -0.009, 16.874], [0.526, 7.888, 23.566], [6.584, 6.159, 18.064], [5.726, 9.638, 21.614], [5.434, 9.632, 19.604], [3.924, 6.254, 18.048], [0.363, 6.031, 19.53], [0.48, 2.637, 21.607], [5.775, 0.888, 23.571], [3.009, 2.638, 21.807], [8.586, 7.89, 23.624], [4.48, 2.637, 23.198], [1.887, 2.654, 17.967], [7.144, 0.889, 22.099], [3.333, 0.889, 23.621], [8.177, 6.711, 16.283], [9.658, 1.181, 13.701], [7.145, 4.389, 22.098], [6.602, 9.787, 17.953], [5.348, 6.036, 19.554], [2.835, 7.915, 18.314], [0.477, 9.637, 21.608], [6.78, 4.391, 19.988], [0.478, 6.138, 21.609], [8.587, 4.391, 23.623], [7.648, 7.94, 17.997], [7.142, 7.889, 22.101], [1.896, 4.386, 22.092], [9.047, 9.399, 17.776], [2.929, 4.504, 17.908], [7.933, 0.814, 18.143], [1.71, 4.447, 19.886], [4.477, 9.638, 23.198], [6.916, 7.985, 19.901], [6.966, 0.888, 19.97], [9.89, 1.319, 18.452], [5.656, 2.642, 19.495], [1.894, 0.888, 22.091], [9.731, 6.138, 23.195], [7.089, 2.637, 18.036], [5.775, 4.387, 23.568], [1.751, 1.061, 19.975], [4.478, 6.137, 23.198], [5.73, 2.637, 21.613], [7.818, 1.762, 14.468], [6.18, 5.802, 14.596], [1.451, 6.121, 17.714], [3.333, 7.888, 23.62], [1.614, 7.634, 19.871], [0.526, 0.889, 23.563], [4.379, 0.858, 19.81], [3.728, 4.136, 16.091], [4.314, 7.938, 19.772], [0.534, 2.663, 19.489], [3.005, 9.638, 21.808], [8.255, 9.639, 21.811], [5.774, 7.888, 23.573], [3.6, 2.453, 14.11], [4.417, 2.389, 15.895], [8.16, 4.624, 17.789], [1.596, 0.723, 13.185], [4.611, 4.658, 13.642], [9.269, 2.346, 11.254], [0.018, 0.638, 11.276], [1.199, 6.863, 11.661], [9.906, 4.768, 12.137], [4.334, 4.205, 19.344], [9.962, 4.398, 14.309], [10.423, 6.9, 16.193], [7.548, 10.112, 14.259], [9.357, 6.792, 18.456], [1.568, 9.758, 17.758], [6.074, 2.441, 15.259], [4.952, 9.701, 13.879], [3.159, 8.108, 16.053], [4.445, 2.138, 17.74], [4.496, 9.193, 15.972], [9.961, 4.747, 16.101], [3.413, 0.729, 13.684]]}, "run_times": ["melt and quench of 2 cells with the learned potential PET-MAD, 64 runs (166 atoms): 3,699 to 5,642 s each on 4 vCPUs (AMD EPYC).", "r²SCAN relaxation in VASP, 128 runs (166 atoms): 1,316 to 18,866 s each on 16 vCPUs (AMD EPYC, Intel Xeon).", "HSE06 single point in VASP, 4 runs (166 atoms): 1,279 to 2,992 s each on 16 vCPUs (AMD EPYC, Intel Xeon)."]}